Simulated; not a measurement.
{"formula": "Fe2Se", "space_group": "Cmcm", "property": "one free layer's structure and bands, and the energy to peel it off the crystal", "method": {"name": "r²SCAN+rVV10", "program": "dft", "known_error": "Layers with moments or a Hubbard U are all but untested against measurement, and in our tests of r²SCAN+rVV10 on others its exfoliation energies lay within the wide scatter of measurements for three crystals and 35% under the one measurement for a fourth, and of gapless layers only graphene has been compared, whose work function it put 0.3 eV too low."}, "notes": ["The layer's values leave out spin–orbit coupling.", "The free layer keeps the order of spins that it has within the crystal, though the crystal as a whole is antiferromagnetic, and no other was tried.", "r²SCAN can give a metal moments that the real one lacks, so the layer's may be false, and so may the bands that it has with them.", "The shortest contact between the crystal's layers is Se–Se.", "The layer was relaxed with about 14 Å of vacuum between its images, keeping its symmetry, and wasn't tested for distortions or unstable vibrations. Its cell is converged to about 0.3% by its stress, with any steps made between relaxations in fixed cells.", "The space group and the ground state are the bulk crystal's, as are the sizes of the errors in the later notes, though their warnings about the method hold for the layer too.", "The remaining notes are on the crystal's structure and ground state.", "r²SCAN+rVV10 can give a metal moments that are too large, or that the real one lacks, and can choose the wrong order.", "r²SCAN puts the magnetic metals Cr, Fe and Co too low in energy beside many of their compounds, so this crystal's energy above the hull may be too high."], "caution": "The crystal's structure or ground state is in some doubt; see the notes after the results.", "values": {"exfoliation_energy_meV_per_Å2": 25.6, "exfoliation_energy_meV_per_atom": 53, "layer_band_gap_eV": 0.0, "layer_states_at_fermi_level_per_eV_per_atom": 0.46, "layer_work_function_eV": 5.09, "layer_magnetic_order": "ferromagnetic", "layer_net_moment_μB_per_formula_unit": 5.77, "layer_thickness_between_outermost_nuclei_Å": 5.41, "layer_strain_when_freed_percent": {"least": -0.4, "greatest": -0.1}, "layer_spacing_in_the_crystal_Å": 8.1, "shortest_contact_between_layers_Å": 3.69}, "structure": {"free_layer": {"layer_group_in_its_standard_setting": "pmma", "cell": {"a": 3.212, "b": 3.852, "gamma": 90.0}, "columns": ["element", "x", "y", "height_Å", "moment_within_its_sphere_μB"], "atoms": [["Fe", 0.75, 0.0, -1.061, 3.15], ["Fe", 0.25, 0.5, -0.929, 2.68], ["Fe", 0.75, 0.5, 0.929, 2.68], ["Fe", 0.25, 0.0, 1.061, 3.15], ["Se", 0.75, 0.5, -2.704, 0.02], ["Se", 0.25, 0.5, 2.704, 0.02]], "relaxed_in": "r²SCAN+rVV10"}, "bulk_crystal": {"cell": {"a": 3.867, "b": 16.202, "c": 3.213}, "sites": [["Fe", "4c", 0, 0.0654, 0.25], ["Fe", "4c", 0, 0.4427, 0.25], ["Se", "4c", 0, 0.6666, 0.25]], "relaxed_in": "r²SCAN+rVV10", "starting_structure": "a calculated one from the Alexandria database"}}, "ground_state": {"method": "r²SCAN+rVV10", "program": "dft", "energy_above_hull_meV_per_atom": 123, "magnetic_order": "antiferromagnetic", "kind_of_order_is_decided_in_this_method": false}, "notes_on_the_results": {"notes": ["The remaining notes are on the crystal's structure and ground state.", "The magnetic order is undecided, since the lowest states are too close to rank with confidence."]}, "run_times": {"this_property": ["r²SCAN+rVV10 single point, 5 runs (spin-polarised): from 14 s (6 atoms, 238 k-points, cell with vacuum) to 91 s (12 atoms, 952 k-points) on 16 vCPUs (AMD EPYC), summing to 4.0 min.", "r²SCAN+rVV10 relaxation in a fixed cell, 4 runs (6 atoms, 238 k-points, spin-polarised, cell with vacuum): from 17 s to 22 s (both of those: 3 steps) on 16 vCPUs (AMD EPYC), summing to 80 s.", "r²SCAN+rVV10 single point with band energies (6 atoms, 255 k-points, bands at 210 k-points, spin-polarised, cell with vacuum): 28 s on 16 vCPUs (AMD EPYC).", "Together these used 92 vCPU-minutes."]}}